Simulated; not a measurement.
{"formula": "ZnSO4·7H2O", "space_group": "P2_12_12_1", "property": "relaxed structure and ground state", "method": {"name": "PBE0", "program": "dft", "in_general": "The crystal is relaxed with density functional theory in a plane-wave PAW code, using PBE0, a hybrid functional with a quarter of exact exchange, with spin. DFT starts from a learned potential's guess (PET-MAD or PET-OMat) where that lies near the starting structure, and from the starting structure too where the guess goes far. A few collinear magnetic orders are tried wherever a moment survives, and the relaxation keeps the starting symmetry unless such an order lowers it. All this is at 0 K, for perfectly ordered crystals, without zero-point energy, spin–orbit coupling, a Hubbard U or long-range dispersion forces. Here r²SCAN relaxes each crystal first and searches its magnetic orders. PBE0 then relaxes it again on a coarser k-mesh, and its energy is corrected to the usual mesh by the change that r²SCAN shows between the two. In HSE06, where we tested it, that leaves an error of about 2 meV per atom in an insulator, and up to 20 in a metal. Where both functionals give a crystal no moments and a gap of over 0.15 eV, and r²SCAN shows that the coarser mesh displaces its structure, that is corrected in the same way."}, "structure": {"cell": {"a": 6.761, "b": 11.921, "c": 12.136}, "sites": [["Zn", "4a", 0.0381, 0.0816, 0.3931], ["H", "4a", -0.0149, 0.5164, 0.3706], ["H", "4a", 0.0238, 0.896, 0.5255], ["H", "4a", 0.0306, 0.6365, 0.8926], ["H", "4a", 0.0428, 0.5638, 0.4857], ["H", "4a", 0.1014, 0.2674, 0.2771], ["H", "4a", 0.1301, 0.7654, 0.1994], ["H", "4a", 0.1022, 0.9036, -0.0037], ["H", "4a", 0.2281, 0.5838, 0.9422], ["H", "4a", 0.1727, 0.7796, 0.9662], ["H", "4a", 0.201, 0.8814, 0.4438], ["H", "4a", 0.191, 0.4206, 0.7249], ["H", "4a", 0.199, 0.9192, 0.7246], ["H", "4a", 0.2426, 0.5439, 0.6848], ["H", "4a", 0.2559, 0.9547, 0.2453], ["S", "4a", 0.0029, 0.2191, 0.8192], ["O", "4a", -0.0013, 0.2406, 0.3274], ["O", "4a", 0.0126, 0.3431, 0.8223], ["O", "4a", 0.0562, 0.4983, 0.4382], ["O", "4a", 0.0689, 0.172, 0.9247], ["O", "4a", 0.0751, 0.9208, 0.455], ["O", "4a", 0.1124, 0.6308, 0.9585], ["O", "4a", 0.1334, 0.1772, 0.7289], ["O", "4a", 0.201, 0.6827, 0.7039], ["O", "4a", 0.1938, 0.0291, 0.2442], ["O", "4a", 0.2001, 0.859, 0.9561], ["O", "4a", 0.2333, 0.5362, 0.1718]], "relaxed_in": "PBE0", "starting_structure": "a measured one from the Crystallography Open Database", "before_relaxation": {"space_group": "P2_12_12_1", "cell": {"a": 6.772, "b": 11.728, "c": 11.973}, "sites": [["Zn", "4a", 0.0399, 0.0777, 0.3939], ["H", "4a", 0.015, 0.518, 0.374], ["H", "4a", 0.026, 0.885, 0.496], ["H", "4a", 0.038, 0.631, 0.903], ["H", "4a", 0.06, 0.568, 0.475], ["H", "4a", 0.085, 0.254, 0.271], ["H", "4a", 0.092, 0.754, 0.193], ["H", "4a", 0.122, 0.904, 0.005], ["H", "4a", 0.176, 0.585, 0.945], ["H", "4a", 0.186, 0.81, 0.965], ["H", "4a", 0.197, 0.871, 0.432], ["H", "4a", 0.21, 0.436, 0.714], ["H", "4a", 0.216, 0.912, 0.724], ["H", "4a", 0.238, 0.542, 0.695], ["H", "4a", 0.246, 0.964, 0.25], ["S", "4a", 0.0092, 0.2266, 0.817], ["O", "4a", 0.0047, 0.2392, 0.3293], ["O", "4a", 0.0171, 0.3511, 0.814], ["O", "4a", 0.0657, 0.5097, 0.4376], ["O", "4a", 0.0737, 0.1851, 0.9247], ["O", "4a", 0.0737, 0.9147, 0.4512], ["O", "4a", 0.1091, 0.627, 0.96], ["O", "4a", 0.1369, 0.1803, 0.7287], ["O", "4a", 0.1924, 0.6886, 0.7047], ["O", "4a", 0.1939, 0.0288, 0.2485], ["O", "4a", 0.2032, 0.8642, 0.964], ["O", "4a", 0.2269, 0.5318, 0.1726]]}}, "values": {"volume_Å3_per_atom": 9.06, "density_g_per_cm3": 1.95, "formation_energy_eV_per_atom": -1.176, "band_gap_eV": 7.47, "least_direct_gap_eV": 7.49, "magnetic_order": "none"}, "measured": ["The calculation began from the structure of COD 9017540 (Anderson et al., Mineralogical Magazine, 2005)."], "notes_on_the_results": {"notes": ["Relaxed ZnSO₄·7H₂O: space group P2_12_12_1, 108 atoms in the primitive cell, 9.06 Å³ per atom, 1.95 g/cm³", "Neighbours: Zn has 6 O at 2.05 to 2.18 Å [ZnO₆ octahedron, angles 86 to 95°]. H1, H2, H3, H4, H6, H8, H9, H11, H12 and H14 have 1 O at 0.97 to 0.98 Å, and face 1 O at 1.75 to 1.97 Å (O–H···O 161 to 173°). H5, H7, H10 and H13 have 1 O at 0.98 Å, and face 1 O at 1.69 to 1.75 Å (O–H···O 173 to 179°). S has 4 O (2 at 1.47, 1 at 1.48 and 1 at 1.49 Å). O1, O5, O6, O9, O10 and O11 have 2 H at 0.97 to 0.98 Å (105 to 110° apart) and 1 Zn at 2.05 to 2.18 Å. O2, O4, O7 and O8 have 1 S at 1.47 to 1.49 Å. O3 has 2 H at 0.97 Å (106° apart).", "The strongest bonds, judged by their lengths, form separate ZnO₆H₁₂, SO₄ and H₂O groups, and the shortest contact between those is H–O at 1.69 Å. Between atoms other than H it is O–O at 2.67 Å.", "DFT ends in this structure both from the starting structure and from a learned potential's guess. Those two relaxations were in r²SCAN, from whose result PBE0 went on.", "Formation energy: −1.176 eV per atom, from hcp Zn (space group P6_3/mmc), H₂ molecules, orthorhombic S₈ (space group Fddd) and O₂ molecules.", "Magnetism: no moments.", "r²SCAN had relaxed the crystal to 8.80 Å³ per atom.", "Band gap (PBE0): 7.47 eV, indirect, from a point near k = (0.28, 0.06, 0.06) to Γ. At their nearest, the two edges' k-points lie 0.26 Å⁻¹ apart. The least direct gap is 7.49 eV, at Γ. On this structure r²SCAN's gap is 5.45 eV, and direct. Here k is in the reciprocal axes of the conventional cell."]}, "run_times": {"this_calculation": ["The learned potential PET-MAD, first guess at the structure, which DFT may not use (108 atoms): 69 s on 4 vCPUs (Intel Xeon).", "r²SCAN single point, 3 runs (108 atoms): from 26 s (12 k-points, spin-polarised) to 70 s (54 k-points) on 16 vCPUs, summing to 2.3 min.", "r²SCAN single point (108 atoms, 4 k-points): 17 s on 4 vCPUs (AMD EPYC).", "r²SCAN relaxation, 4 runs (108 atoms): from 20 s (12 k-points, 3 steps) to 58 s (12 k-points, 8 steps) on 16 vCPUs, summing to 2.8 min.", "PBE0 relaxation (108 atoms, 4 k-points, 7 steps): 94 s on 32 vCPUs (Intel Xeon).", "r²SCAN single point with band energies, 2 runs (108 atoms, 12 k-points): 23 s (bands at 10 k-points) and 73 s (bands at 47 k-points) on 16 vCPUs (Intel Xeon).", "PBE0 single point with band energies (108 atoms, 8 k-points, bands at 1 k-point): 89 s on 32 vCPUs (AMD EPYC).", "Together these used 3.5 vCPU-hours."]}}